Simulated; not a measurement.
{"formula": "Sc4CSeS2", "space_group": "P2/m", "property": "Bader charges", "method": {"name": "r²SCAN, with Bader's analysis of the density", "program": "our DFT code", "known_error": "In our tests on over 100 crystals, our DFT code's and VASP's mean charges of an element differed by 0.01 e in the median, and by about 0.3 e at most, in perchlorates, where our DFT code's match a calculation with all the electrons."}, "notes": ["Sites are numbered by element in the order of the structure's list, and are given only where an element's atoms differ by 0.05 e or more.", "A Bader charge is not an oxidation state: in a salt it's usually smaller, and in an alloy it also counts how the atoms share the space.", "Our own script averages the atoms' charges, and gives any maximum of the density on a bond between two like atoms of a non-metal or metalloid to those atoms.", "Electrons between the atoms, as in an electride, count as an atom's unless the density has a maximum there."], "structure": {"cell": {"a": 6.296, "b": 3.594, "c": 6.432, "beta": 109.01}, "sites": [["Sc", "2m", 0.2344, 0, 0.7867], ["Sc", "2n", 0.2179, 0.5, 0.2111], ["C", "1a", 0, 0, 0], ["Se", "1f", 0, 0.5, 0.5], ["S", "1e", 0.5, 0.5, 0], ["S", "1g", 0.5, 0, 0.5]], "relaxed_in": "r²SCAN", "starting_structure": "a calculated one from the Alexandria database"}, "values": {"mean_charges_e": {"Sc": 1.68, "C": -2.28, "Se": -1.43, "S": -1.51}, "charges_of_unlike_sites_e": {"Sc1": 1.65, "Sc2": 1.72, "S1": -1.6, "S2": -1.43}, "mean_basin_volumes_Å3": {"Sc": 10.4, "C": 19.5, "Se": 26.1, "S": 25.1}}, "ground_state": {"method": "r²SCAN", "program": "our DFT code", "energy_above_hull_meV_per_atom": 50, "magnetic_order": "none"}, "run_times": {"this_property": ["Our DFT code, r²SCAN single point with Bader charges (8 atoms, 616 k-points): 12 s on 16 vCPUs (Intel Xeon)."]}}